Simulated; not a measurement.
{"formula": "YZnGe", "space_group": "P6_3/mmc", "property": "Seebeck coefficient against doping and temperature", "of": {"carriers": "electrons"}, "method": {"name": "Boltzmann equation at a constant relaxation time, on HSE06's bands with spin–orbit coupling, as our own script fitted them to its levels and r²SCAN's", "program": "The DFT code and BoltzTraP2 26.3.1", "known_error": "In our tests on five undoped semimetals at 300 K, it had the wrong sign in two, and missed the measured coefficients by 8 to 79 μV/K, while it gave another, Fe₂VAl, a false gap of about 1 eV. In later tests with the DFT code on ScAs and WSi₂, whose bands overlap by over 1 eV, it had the right signs, and missed their small coefficients by up to 7 μV/K. Our only test on a doped crystal whose bands overlap by over 0.1 eV in r²SCAN was Cu₃SbSe₄, which is really a semiconductor, and there it missed measured coefficients by up to 370 μV/K. Our checks add no k-points between the lines that a note describes, so a value can occasionally be off by several times what they show, above all where many bands cross near an edge, as in a supercell."}, "notes": ["Each mass is that of one parabolic band with as many electrons and the same conductivity or Seebeck coefficient. Those are of the electrons alone, and count the undoped crystal's own among them.", "The values without an axis are for grains of all orientations side by side.", "While one sign of carrier conducts, the coefficient depends on how the relaxation time changes with energy, and not on its length. The second set of values has scattering in proportion to the density of states, which in doped crystals missed measurements by more, nearly always falling short, and sometimes had the wrong sign. Among undoped semimetals it had the measured sign in CoSi, NbP, NbAs, TaAs and ScAs, but on r²SCAN's bands not in Fe₂VAl.", "Doping only moves the Fermi level in the static crystal's bands, which is crude at 10²¹ per cm³. Phonon drag and polarons are left out, and whether the crystal can be so doped or so heated isn't calculated."], "caution": "Some of these results are doubtful; see the notes after them.", "structure": {"cell": {"a": 4.189, "c": 15.889}, "sites": [["Y", "2a", 0, 0, 0], ["Y", "2b", 0, 0, 0.25], ["Zn", "4f", "1/3", "2/3", 0.1464], ["Ge", "4f", "1/3", "2/3", 0.6146]], "relaxed_in": "r²SCAN", "starting_structure": "a calculated one from the Materials Project"}, "values": {"net_doping_per_cm3": [1e+18, 1e+19, 1e+20, 1e+21], "seebeck_coefficient_microvolt_per_K": {"300 K": [-8, -8, -8, -6], "600 K": [-14, -14, -14, -12], "900 K": [-19, -19, -19, -16]}, "seebeck_coefficient_with_scattering_by_density_of_states_microvolt_per_K": {"300 K": [-3, -3, -3, 3], "600 K": [-4, -4, -3, 7], "900 K": [-5, -5, -4, 7]}, "seebeck_coefficient_by_axis_microvolt_per_K": {"a": {"300 K": [-9, -9, -9, -8], "600 K": [-17, -17, -17, -15], "900 K": [-24, -24, -24, -22]}, "c": {"300 K": [-3, -3, -3, 1], "600 K": [-3, -3, -3, 4], "900 K": [-2, -2, -1, 9]}}, "conductivity_over_relaxation_time_1e18_per_ohm_m_s": {"300 K": [160, 160, 160, 180], "600 K": [160, 160, 160, 180], "900 K": [160, 160, 160, 180]}, "conductivity_over_relaxation_time_by_axis_1e18_per_ohm_m_s": {"a": {"300 K": [190, 190, 190, 220], "600 K": [190, 190, 190, 220], "900 K": [190, 190, 190, 210]}, "c": {"300 K": [100, 100, 100, 110], "600 K": [100, 100, 100, 100], "900 K": [100, 100, 100, 100]}}, "undoped_seebeck_coefficient_microvolt_per_K": {"300 K": -8, "600 K": -14, "900 K": -19}, "undoped_seebeck_coefficient_with_scattering_by_density_of_states_microvolt_per_K": {"300 K": -3, "600 K": -4, "900 K": -5}, "undoped_seebeck_coefficient_by_axis_microvolt_per_K": {"a": {"300 K": -9, "600 K": -17, "900 K": -24}, "c": {"300 K": -3, "600 K": -3, "900 K": -2}}, "undoped_conductivity_over_relaxation_time_1e18_per_ohm_m_s": {"300 K": 160, "600 K": 160, "900 K": 160}, "undoped_conductivity_over_relaxation_time_by_axis_1e18_per_ohm_m_s": {"a": {"300 K": 190, "600 K": 190, "900 K": 190}, "c": {"300 K": 100, "600 K": 100, "900 K": 100}}, "undoped_carriers_of_each_sign_per_cm3": {"300 K": 1.2e+21, "600 K": 1.2e+21, "900 K": 1.2e+21}, "fermi_level_above_the_conduction_band_bottom_eV": {"300 K": [0.48, 0.48, 0.49, 0.61], "600 K": [0.47, 0.48, 0.49, 0.6], "900 K": [0.47, 0.47, 0.48, 0.6]}, "conductivity_mass_in_electron_masses": {"300 K": [0.35, 0.35, 0.36, 0.41], "600 K": [0.36, 0.36, 0.37, 0.42], "900 K": [0.38, 0.38, 0.38, 0.44]}, "seebeck_mass_in_electron_masses": {"300 K": [0.81, 0.81, 0.81, 0.72], "600 K": [0.78, 0.78, 0.78, 0.7], "900 K": [0.76, 0.76, 0.76, 0.7]}, "highest_power_factor_over_relaxation_time_1e10_W_per_m_K2_s": {"300 K": 1.0, "600 K": null, "900 K": null}, "doping_at_that_power_factor_per_cm3": {"300 K": 3e+20, "600 K": null, "900 K": null}, "seebeck_coefficient_at_that_power_factor_microvolt_per_K": {"300 K": -8, "600 K": null, "900 K": null}, "overlap_of_these_bands_eV": 1.53}, "ground_state": {"method": "r²SCAN", "program": "dft", "energy_above_hull_meV_per_atom": 0, "magnetic_order": "none"}, "notes_on_the_results": {"notes": ["The bands are r²SCAN's, corrected by a fit to HSE06's own levels at 50 k-points. Near the edges the fit misses a point that is left out of it by about 8 meV, on average.", "The bands have an overlap of 1.53 eV, against an overlap of 1.33 eV in r²SCAN with spin–orbit coupling. A narrow gap or an overlap can change much with the method, and these results with it. HSE06 was made self-consistent on a thin k-mesh, which can widen a narrow gap by about 0.05 eV.", "The sums count the calculated bands' states within 1.2 eV of the band edges, with BoltzTraP2's limit on the Fermi function's argument (fd._FD_XMAX) set to 60. For the second set, our script finds the mean squared velocity at each energy in bins of 0.005 meV, on up to eight randomly shifted k-meshes.", "BoltzTraP2 interpolated the bands from 1,764 k-points that symmetry leaves distinct, and misses further points in and around the overlap by about 2 meV. The crystal's lattice planes lie up to 15.9 Å apart, so each k-point near a band edge was put on a line of 12 across the zone, at right angles to those planes. As a check, the sums were repeated with lines of half as many, and with a Fourier series that is smoother from one line to the next, and on a coarser mesh of the interpolated bands, each time with other random shifts. That changes the given tables of Seebeck coefficients and conductivities by 3% or less, with a coefficient's size taken as at least 86 μV/K and at most 500. Any that it changes by over 5%, or doesn't give, is null, as is an axis's coefficient wherever its conductivity is. So is any mass or power factor that rests on one, or itself changes by over 10%, or whose best doping isn't settled.", "If the real crystal has a gap, even HSE06 may leave it too narrow or closed, since the structure was relaxed without one, which can move the bonds that set it.", "The undoped crystal's own electrons and holes change the coefficient by 10 μV/K or more up to 10²¹ per cm³ at 300 K, up to 10²¹ at 600 K and up to 10²¹ at 900 K, and the second set's often at heavier doping and lower temperature too. Those values hang on the overlap, and on giving electrons and holes the same relaxation time.", "The undoped values hang on the overlap, and the coefficient above all on the assumption that electrons and holes have the same relaxation time.", "The highest power factor is sought among the dopings of 10¹⁷ to 10²¹ per cm³ that give the coefficient the carriers' own sign, and leave the Fermi level within 0.5 eV of the overlap. At 300 K its coefficient is under 100 μV/K in size, so the carriers' own conduction of heat would leave a poor thermoelectric.", "The remaining notes are on the crystal's structure and ground state.", "Learned potentials relaxed some other structures of this formula and put them higher, and DFT didn't calculate them, so one may still be lower."]}, "run_times": {"this_property": ["r²SCAN+SOC single point with band energies, 26 runs (12 atoms, 300 k-points): from 15 s (bands at 8 k-points) to 92 s (bands at 87 k-points) on 16 vCPUs, summing to 21 min.", "Gaussian-process model of a hybrid's correction to the bands, 4 runs: 1 to 2 s each on 4 vCPUs (AMD EPYC), summing to 7 s.", "HSE06+SOC single point with band energies, 6 runs (12 atoms, 32 k-points, light settings): from 3.9 min (bands at 6 k-points) to 8.9 min (bands at 9 k-points) on 32 vCPUs (AMD EPYC), summing to 34 min.", "BoltzTraP2, band interpolation and Boltzmann transport, 4 runs (12 atoms, 23 bands): from 1.8 min to 3.0 min (both of those: 1,764 irreducible k-points) on 4 vCPUs (AMD EPYC), summing to 9.3 min.", "Together these used 24 vCPU-hours."]}}